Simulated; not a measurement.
{"formula": "AuIn2", "space_group": "Fm-3m", "property": "sound speeds, the Debye temperature, and rough estimates of the thermal conductivity", "method": {"name": "Christoffel's equation for sound, starting from the crystal as relaxed in r²SCAN", "program": "VASP 6.6.1", "run_in": "r²SCAN", "by_quantity": ["Debye temperature, longitudinal speed of sound, transverse speed of sound: r²SCAN, from the elastic constants"], "in_general": "The elastic constants, from strained cells in the ground state's own method, give the speeds and the Debye temperature. Cahill's model gives the conductivity of a glass, and Slack's formula a rough one for the crystal, with no scattering calculated and the anharmonicity guessed from Poisson's ratio. In our test on 51 measured crystals, with r²SCAN's elastic constants, Slack's was typically off by a factor of 2.6, either way. The ground state's own program gives the stresses. Our own scripts fit the elastic constants to them, and apply the published formulas."}, "values": {"longitudinal_sound_speed_of_a_polycrystal_in_km/s": 3.11, "shear_sound_speed_of_a_polycrystal_in_km/s": 1.47, "Debye_mean_of_the_sound_speeds_in_km/s": 1.65, "highest_sound_speed_in_any_direction_in_km/s": 3.17, "lowest_sound_speed_in_any_direction_in_km/s": 1.34, "acoustic_impedance_of_a_polycrystal_in_MRayl": 31.0, "Debye_temperature_from_the_elastic_constants_in_K": 172, "least_lattice_thermal_conductivity_at_300_K_by_Cahill's_model_in_W/(m_K)": 0.4, "lattice_thermal_conductivity_at_300_K_by_Slack's_formula_in_W/(m_K)": null}, "structure": {"cell": {"a": 6.571}, "sites": [["Au", "4a", 0, 0, 0], ["In", "8c", 0.25, 0.25, 0.25]], "relaxed_in": "r²SCAN", "starting_structure": "a measured one from the Crystallography Open Database"}, "notes_on_the_results": {"notes": ["Sound, from the elastic constants by VASP's r²SCAN: in a polycrystal 3.11 km/s lengthwise and 1.47 in shear, from a bulk modulus of 67.5 GPa, a shear modulus of 21.6 GPa and a density of 9.99 g/cm³. Its acoustic impedance is 31.0 MRayl.", "The three waves' speeds in km/s are 3.03, 1.57 and 1.57 along a. Over all directions they range from 1.34 to 3.17.", "Debye temperature: 172 K, from a mean speed of 1.65 km/s, which is over the single crystal's directions and weights the slowest waves most.", "Cahill's model gives 0.40 W/(m K) at 300 K for the conductivity that its lattice would have as a glass, which is roughly the least that it could have.", "In r²SCAN it is a metal, whose electrons carry and scatter heat, so Slack's estimate is left out."]}, "run_times": {"this_calculation": ["The learned potential PET-OMat, finite-difference Hessian to precondition DFT's relaxation, 2 runs (3 atoms): 9 to 10 s each on 4 vCPUs.", "VASP, r²SCAN relaxation in a fixed cell for the elastic constants, 2 runs (3 atoms, 16×16×16 k-mesh, 3 steps): 17 to 20 min each on 16 vCPUs (AMD EPYC).", "Together these used 9.9 vCPU-hours."]}}